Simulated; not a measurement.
{"formula": "CoSc2RhTe2", "space_group": "Pm", "property": "orbital make-up of the electronic states", "method": {"name": "r²SCAN, with Löwdin's projections of the states", "program": "our DFT code", "known_error": "In our tests on 61 crystals, our DFT code and VASP agreed within 0.05 eV on a centre and 1 point on a share nine times in ten, but another choice of orbitals often changes a share by 10 to 60% of itself, and typically moves a centre by 0.1 eV, or by 0.3 for an early metal's d and 0.7 for a metal's p."}, "notes": ["Our DFT code projects the states on free atoms' orbitals, made orthogonal by Löwdin's method, and our own script averages over energy, so counts and shares are approximate.", "A shell's centre is the mean energy of the middle 80% of its filled states, over all its element's atoms, and its marks are the means around their 10% and 90% points. Its count includes its share of the bonds, so a formally empty shell has one too.", "Energies are from the valence-band top, and states are counted down to −12 eV, or −17 for Sc 3d, Te 5s and Te 5p. A shell may have gaps between its marks, so its centre is a mean and needn't be a level. Weight in a distant band can pull a mark far out, and the centre too.", "The shares of the highest filled and the lowest empty state are means over any states that are degenerate with them. Those within 0.3 eV can differ, since a flatter band nearby can outweigh that state.", "The rest of the states lies in shells that aren't named, such as most elements' outer s, or in no orbital, as between the atoms. Most metals' empty p shells aren't projected on, so their neighbours' counts and shares take in part of that weight.", "The d shell of Sc is wide enough to take in part of the neighbours' states, so its weight in the filled states can be too high.", "These states are calculated without spin–orbit coupling, which would split Te 5p.", "The remaining notes are on the crystal's structure and ground state.", "r²SCAN puts the magnetic metals Cr, Fe and Co too low in energy beside many of their compounds, so this crystal's energy above the hull may be too high."], "caution": "The crystal's structure or ground state is in some doubt; see the notes after the results.", "values": {"filled_shells": {"Co 3d": {"electrons_per_atom": 8.2, "centre_eV": -1.42, "lower_mark_eV": -2.9, "upper_mark_eV": -0.8}, "Sc 3d": {"electrons_per_atom": 2.0, "centre_eV": -2.35, "lower_mark_eV": -6.6, "upper_mark_eV": -0.7}, "Rh 4d": {"electrons_per_atom": 8.5, "centre_eV": -2.77, "lower_mark_eV": -5.0, "upper_mark_eV": -1.5}, "Te 5s": {"electrons_per_atom": 1.7, "centre_eV": -12.87, "lower_mark_eV": -13.3, "upper_mark_eV": -10.9}, "Te 5p": {"electrons_per_atom": 4.4, "centre_eV": -4.85, "lower_mark_eV": -6.3, "upper_mark_eV": -1.8}}, "shares_within_0.3_eV_of_the_valence_band_top_percent": {"Sc 3d": 57, "Te 5p": 15, "Co 3d": 12, "Rh 4d": 8, "the rest": 8}, "shares_within_0.3_eV_of_the_conduction_band_bottom_percent": {"Sc 3d": 40, "Co 3d": 29, "Rh 4d": 10, "Te 5p": 9, "Te 5s": 2, "the rest": 9}, "shares_of_the_highest_filled_state_percent": {"Sc 3d": 69, "Te 5p": 13, "Rh 4d": 5, "Co 3d": 4, "the rest": 9}, "shares_of_the_lowest_empty_state_percent": {"Co 3d": 39, "Sc 3d": 39, "Rh 4d": 9, "Te 5p": 8, "the rest": 5}}, "structure": {"cell": {"a": 7.545, "b": 4.344, "c": 14.44, "beta": 99.85}, "sites": [["Co", "1a", 0, 0, 0], ["Co", "1a", 0.2456, 0, 0.7496], ["Co", "1a", 0.4984, 0, 0.5032], ["Co", "1b", -0.0007, 0.5, 0.5043], ["Sc", "1a", 0.1848, 0, 0.5648], ["Sc", "1a", 0.4386, 0, 0.3209], ["Sc", "1a", 0.6911, 0, 0.0628], ["Sc", "1a", 0.9392, 0, 0.813], ["Sc", "1b", 0.1843, 0.5, 0.0623], ["Sc", "1b", 0.4306, 0.5, 0.811], ["Sc", "1b", 0.6854, 0.5, 0.5632], ["Sc", "1b", 0.9398, 0.5, 0.3207], ["Rh", "1a", 0.7529, 0, 0.2562], ["Rh", "1b", 0.2496, 0.5, 0.2556], ["Rh", "1b", 0.4991, 0.5, 0.9991], ["Rh", "1b", 0.7489, 0.5, 0.7506], ["Te", "1a", 0.0611, 0, 0.1839], ["Te", "1a", 0.3008, 0, 0.9336], ["Te", "1a", 0.5496, 0, 0.6859], ["Te", "1a", 0.8141, 0, 0.447], ["Te", "1b", 0.068, 0.5, 0.687], ["Te", "1b", 0.3129, 0.5, 0.4464], ["Te", "1b", 0.5622, 0.5, 0.1898], ["Te", "1b", 0.8223, 0.5, 0.9409]], "relaxed_in": "r²SCAN", "starting_structure": "a calculated one from the Open Quantum Materials Database"}, "ground_state": {"method": "r²SCAN", "program": "our DFT code", "energy_above_hull_meV_per_atom": 107, "magnetic_order": "none"}, "notes_on_the_results": {"notes": ["The remaining notes are on the crystal's structure and ground state.", "Without spin–orbit coupling, a narrow gap in r²SCAN of a compound of Sb, Te, Hg or Tl can be too wide as well as too narrow."]}, "run_times": {"this_property": ["Our DFT code, r²SCAN single point with density of states (24 atoms, 84 k-points, 416-point k-mesh for the density of states): 4.8 min on 16 vCPUs (Intel Xeon)."]}}